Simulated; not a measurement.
{"material": "Fd-3m LiGa(111) on I4/mmm In(101)", "family": "joints between two conductors", "design": {"substrate": "In", "film": "LiGa", "fit": 1}, "method": "One abrupt interface between two stoichiometric slabs in vacuum, at 0 K, with the film strained to the substrate. Indices are on the axes of each space group's standard setting. Each crystal was relaxed beforehand in r²SCAN+rVV10 in VASP. The learned potential PET-MAD ranked its faces and endings, and with D3 chose the arrangement, and but for magnetic metals and some other magnets set the film's thinning and inner displacements and each slab's far face, which DFT holds as they are. r²SCAN+rVV10 in our DFT code (PAW, 480 eV, dipole correction) relaxed up to 6 Å on each side of the interface, and the same atoms of each slab alone, for up to three pairs of endings. The values are those of the pair with the highest work of separation less the cost of its two cuts, which is the potential's less what the bare slabs gain in DFT.", "check_against_measurements": {"summary": "The works were compared with published values for 30 pairs. The 6 pairs of solid elements, whose values rest on estimated surface energies, were 0.27 J/m² off (root mean square), but the 24 of a metal on a carbide, nitride or boride, mostly measured as liquid drops and then raised by 28% (the median by which the solid metals' calculated surface energies exceed their liquids' measured surface tensions), were 1.3 J/m² too high on average, and their differences hardly beat predicting none (1.15 against 1.26 J/m²). The work functions of 41 faces, nearly all of elements, were 0.31 eV off, and 0.11 eV too low on average. Works between other compounds, and the distance, are unchecked. About a fifth of the library was added after this comparison: most of its magnets, ordered alloys and semimetals, every crystal of over 24 atoms, and those with Pr, Nd or a noble gas.", "properties": {"work of separation": {"bar": "missed, with an error in a change of 1.18 J/m², against a bar of 0.45 and 1.44 for predicting no change", "least_change_taken_as_resolved": "1.45 J/m²"}, "contact potential": {"bar": "missed, with an error in a change of 0.41 eV, against a bar of 0.30 and 0.82 for predicting no change", "least_change_taken_as_resolved": "0.45 eV"}}}, "warnings": ["Nothing tests how far the two crystals would react in time, or whether this interface could be grown. Other faces, endings or oxygen contents can give very different values."], "caution": "Some of these results are doubtful; see the notes after them.", "substrate": {"formula": "In", "space_group": "I4/mmm", "face": "(101)", "cells_in_the_ending": 1, "outer_planes_before_relaxing": "In, In at 2.7 Å", "bare_work_function_eV": 4.02}, "film": {"formula": "LiGa", "space_group": "Fd-3m", "face": "(111)", "cells_in_the_ending": 1, "outer_planes_before_relaxing": "Li, Ga at 0.9 Å, Ga at 1.8 Å, Li at 2.7 Å", "on_the_relaxed_bare_face": "each element's outermost atom lies at a depth of 0.0 Å for Li and 1.1 Å for Ga", "note": "The lattice lengths are the unstrained crystal's, and the bare levels the strained film's.", "bare_work_function_eV": 3.2}, "fit": "4 cells of LiGa(111) on 7 of In(101), with [1-10] along [15-1], in 66.7 Å² and 99 atoms; the film is strained by +1.4% and +0.8% in the plane and +0.0% along its normal", "values": {"work_of_separation_J_per_m2": 1.13, "shortest_distance_across_A": 2.76, "contact_potential_eV": -0.82}, "standard_errors": {}, "definitions": {"work_of_separation_J_per_m2": "The energy to part the interface into two relaxed slabs, with the film still strained.", "shortest_distance_across_A": "The shortest distance between an atom of the substrate and one of the film.", "contact_potential_eV": "The film's work function less the substrate's, on the bare faces that join."}, "search": ["the learned potential PET-MAD, with D3's dispersion, relaxed 32 placings, and has a work of separation of 1.10 J/m² for this one", "LiGa ends, before relaxing and in one cell of its face, in Li, Ga at 0.9 Å, Ga at 1.8 Å, Li at 2.7 Å"], "other_endings": [], "bonding": "shortest distance across 2.76 Å (Ga–In, the film's atom first); contacts within 1.17 times their covalent radii and 0.7 Å of both atoms' shortest: Ga–In 4.5 per nm² at 2.76–2.80 Å, Li–In 22.5 per nm² at 2.92–3.09 Å", "structure": {"cell_A": [[-8.267, 2.882, 0.0], [-6.614, -5.764, 0.0], [0.0, 0.0, 40.32]], "symbols": "In In In In In In In In In In In In In In In In In In In In In In In In In In In In In In In In In In In Li Ga Ga Li Li Ga Ga Li Li Ga Ga Li Li Ga Ga Li Li Ga Ga Li Li Ga Ga Li Li Ga Ga Li Li Ga Ga Li Li Ga Ga Li Li Ga Ga Li Li Ga Ga Li Li Ga Ga Li Li Ga Ga Li Li Ga Ga Li Li Ga Ga Li Li Ga Ga Li", "substrate_atoms": 35, "positions_from_the_learned_potential_A": [[-9.92, -1.83, 6.97], [-8.27, -2.82, 9.68], [-8.27, -0.91, 12.31], [-10.06, -2.32, 14.99], [-10.66, -2.56, 18.18], [-8.27, 1.05, 6.97], [-6.61, 0.06, 9.68], [-6.61, 1.97, 12.31], [-7.84, 1.13, 15.03], [-9.83, -0.08, 16.97], [-6.61, -1.83, 6.97], [-4.96, -2.82, 9.68], [-4.96, -0.91, 12.31], [-6.74, -1.83, 14.81], [-8.26, -4.31, 17.9], [-4.96, 1.05, 6.97], [-3.31, 0.06, 9.68], [-9.92, -3.79, 12.31], [-4.85, 0.89, 16.26], [-7.24, 0.32, 18.16], [-3.31, -1.83, 6.97], [-9.92, 0.06, 9.68], [-1.65, -0.91, 12.31], [-3.43, -1.65, 14.96], [-5.91, -2.33, 17.61], [-8.27, -4.71, 6.97], [-6.61, -5.7, 9.68], [-6.61, -3.79, 12.31], [-8.14, -4.87, 14.92], [-3.31, -1.02, 18.17], [-13.23, -1.83, 6.97], [-11.57, -2.82, 9.68], [-11.57, -0.91, 12.31], [-13.16, -1.71, 14.95], [-13.64, -2.48, 17.86], [-8.24, -2.13, 33.35], [-9.07, -4.53, 32.33], [-6.58, -4.04, 31.62], [-8.23, -2.12, 30.63], [-9.05, -4.52, 29.68], [-6.57, -4.03, 28.81], [-8.22, -2.11, 27.92], [-9.05, -4.51, 27.03], [-6.57, -4.03, 26.15], [-8.22, -2.11, 25.26], [-9.03, -4.51, 24.37], [-6.56, -4.03, 23.47], [-8.22, -2.07, 22.54], [-9.03, -4.49, 21.66], [-6.56, -4.06, 20.74], [-9.07, 2.06, 19.7], [-4.11, -3.57, 33.35], [-13.2, -3.08, 32.33], [-10.72, -2.6, 31.62], [-4.1, -3.56, 30.63], [-13.18, -3.08, 29.68], [-10.7, -2.59, 28.81], [-4.09, -3.55, 27.92], [-13.18, -3.07, 27.03], [-10.7, -2.59, 26.15], [-4.09, -3.55, 25.26], [-13.19, -3.06, 24.37], [-10.69, -2.59, 23.56], [-4.07, -3.54, 22.53], [-13.16, -3.05, 21.65], [-10.67, -2.56, 20.94], [-4.86, 0.87, 19.77], [-4.94, 0.75, 33.35], [-5.76, -1.64, 32.33], [-3.28, -1.16, 31.62], [-4.93, 0.76, 30.63], [-5.74, -1.63, 29.68], [-3.26, -1.15, 28.81], [-4.91, 0.77, 27.92], [-5.74, -1.63, 27.03], [-3.26, -1.15, 26.15], [-4.91, 0.77, 25.26], [-5.75, -1.65, 24.35], [-3.25, -1.13, 23.55], [-4.91, 0.77, 22.53], [-5.74, -1.65, 21.63], [-3.27, -1.11, 20.94], [-3.97, -3.45, 19.71], [-0.8, -0.69, 33.35], [-9.89, -0.2, 32.33], [-7.41, 0.28, 31.62], [-0.79, -0.68, 30.63], [-9.88, -0.19, 29.68], [-7.39, 0.29, 28.81], [-0.78, -0.67, 27.92], [-9.87, -0.19, 27.03], [-7.39, 0.29, 26.15], [-0.78, -0.67, 25.26], [-9.87, -0.18, 24.36], [-7.38, 0.31, 23.55], [-0.76, -0.65, 22.5], [-9.85, -0.15, 21.65], [-7.33, 0.32, 20.93], [-8.2, -1.99, 19.74]], "relaxed_positions_A": [[-9.92, -1.83, 6.97], [-8.27, -2.82, 9.68], [-8.27, -0.91, 12.31], [-9.97, -2.51, 15.05], [-10.67, -2.54, 18.14], [-8.27, 1.05, 6.97], [-6.61, 0.06, 9.68], [-6.61, 1.97, 12.31], [-7.76, 1.18, 15.02], [-9.78, -0.1, 16.78], [-6.61, -1.83, 6.97], [-4.96, -2.82, 9.68], [-4.96, -0.91, 12.31], [-6.75, -1.84, 14.85], [-8.31, -4.34, 17.81], [-4.96, 1.05, 6.97], [-3.31, 0.06, 9.68], [-9.92, -3.79, 12.31], [-4.91, 0.86, 16.3], [-7.3, 0.37, 18.19], [-3.31, -1.83, 6.97], [-9.92, 0.06, 9.68], [-1.65, -0.91, 12.31], [-3.49, -1.55, 14.97], [-6.02, -2.26, 17.71], [-8.27, -4.71, 6.97], [-6.61, -5.7, 9.68], [-6.61, -3.79, 12.31], [-7.99, -4.95, 14.91], [-3.28, -1.08, 18.13], [-13.23, -1.83, 6.97], [-11.57, -2.82, 9.68], [-11.57, -0.91, 12.31], [-12.95, -1.59, 14.96], [-13.68, -2.45, 17.78], [-8.23, -2.11, 33.38], [-9.06, -4.51, 32.35], [-6.57, -4.03, 31.64], [-8.22, -2.11, 30.66], [-9.04, -4.5, 29.7], [-6.56, -4.02, 28.84], [-8.21, -2.1, 27.95], [-9.04, -4.5, 27.06], [-6.56, -4.02, 26.18], [-8.21, -2.1, 25.29], [-9.05, -4.5, 24.37], [-6.56, -4.01, 23.46], [-8.21, -2.08, 22.52], [-8.99, -4.48, 21.61], [-6.54, -4.01, 20.74], [-9.06, 2.15, 19.72], [-4.1, -3.56, 33.38], [-13.19, -3.07, 32.35], [-10.71, -2.59, 31.64], [-4.09, -3.55, 30.66], [-13.17, -3.06, 29.7], [-10.69, -2.58, 28.84], [-4.08, -3.54, 27.95], [-13.17, -3.06, 27.06], [-10.69, -2.58, 26.18], [-4.08, -3.54, 25.29], [-13.21, -3.05, 24.39], [-10.71, -2.58, 23.55], [-4.06, -3.52, 22.49], [-13.15, -3.02, 21.64], [-10.68, -2.55, 20.94], [-4.83, 0.84, 19.75], [-4.93, 0.77, 33.38], [-5.75, -1.63, 32.35], [-3.27, -1.15, 31.64], [-4.92, 0.78, 30.66], [-5.73, -1.62, 29.7], [-3.25, -1.14, 28.84], [-4.9, 0.79, 27.95], [-5.73, -1.62, 27.06], [-3.25, -1.14, 26.18], [-4.9, 0.79, 25.29], [-5.77, -1.64, 24.38], [-3.26, -1.14, 23.55], [-4.89, 0.79, 22.51], [-5.72, -1.62, 21.63], [-3.26, -1.12, 20.93], [-3.96, -3.46, 19.68], [-0.79, -0.67, 33.38], [-9.88, -0.19, 32.35], [-7.4, 0.29, 31.64], [-0.78, -0.66, 30.66], [-9.87, -0.18, 29.7], [-7.39, 0.3, 28.84], [-0.77, -0.66, 27.95], [-9.86, -0.18, 27.06], [-7.38, 0.3, 26.18], [-0.77, -0.66, 25.29], [-9.89, -0.18, 24.39], [-7.39, 0.31, 23.55], [-0.76, -0.64, 22.51], [-9.82, -0.15, 21.65], [-7.35, 0.34, 20.95], [-8.22, -1.99, 19.74]], "largest_force_eV_per_A": 0.037}, "notes_on_the_results": {"warnings": ["The joined cell has rearranged, moving an atom of In in In by 1.5 Å, and another search could end elsewhere.", "The calculated cell of In differs in shape from its measured one by over 5%, so the fit and the strains may not be the real crystal's."]}, "run_times": ["structure search with the learned potential PET-MAD and D3 (99 atoms): 99 s on 16 vCPUs (AMD EPYC).", "r²SCAN+rVV10 relaxation of a slab in our DFT code, 3 runs (35 to 99 atoms): 70 to 117 s each on 16 vCPUs (Intel Xeon).", "r²SCAN+rVV10 single point of a slab in our DFT code, 3 runs (35 to 99 atoms): 31 to 189 s each on 16 vCPUs (Intel Xeon)."]}